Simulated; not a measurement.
{"property": "binding of a point defect to a dislocation", "host": "InP", "host_structure": "zinc-blende", "dislocation": "90° Shockley partial", "burgers_vector": "1/6⟨112⟩, 2.41 Å long", "line": "⟨110⟩", "glide_plane": "{111}", "core": "In core", "form": "glide set, with the double-period reconstruction", "defect": "Cu in place of In", "series": ["Substitutes for In, and its vacancy, at the 90° Shockley partial (In core; double period) in InP, by defect", "Cu in place of In at the dislocations of InP, by dislocation"], "definition": "The defect's energy in the perfect crystal less that at its best place found at the core, each over the same cell without it, so that a positive value means attraction. The defect is defined by the atoms added and removed, and may take any shape. The main value has the Fermi level 64% of the way up each method's own gap, which is about as near to the middle as the clean cores stay neutral in HSE06, and on each side the charge that HSE06 makes stable there, among those found. The cores' own bands keep their filling.", "cell": "A periodic cell of 576 atoms, 16.7 Å long along the line, has two straight dislocations of opposite sign, joined by a ribbon of intrinsic stacking fault. Each lies 20 Å from the nearest other, and the cell was strained to cancel its mean stress, except along the line. The two cores are chemically unlike, and can carry opposite charges, which shifts each one's electrostatic potential. One dislocation takes the defect.", "method": "Plane-wave PAW DFT in our DFT code, at 0 K, with no vibrations or spin–orbit coupling. Every run has a cutoff of 330 eV (the middle of its fade, and below the program's default for many elements) and Gaussian smearing of 0.01 eV. r²SCAN relaxed the structures, at its own lattice. The values in HSE06 and a dielectric-dependent r²SCAN hybrid (10.3% exact exchange, which is 1/ε∞ in r²SCAN) are single points on those. Each supercell's energy follows our DFT code's search for lower electronic states, magnetic ones included. The reference is a perfect supercell of 576 atoms with the same length along the line. Forces are under 0.02 eV/Å, at the k-point (¼, ¼, ¼). Charged cells have Kumagai and Oba's correction, with r²SCAN's static permittivity (a mean of 12.7), and the two cells are aligned by the potential at the atoms farthest from the cores. A charge counts only where our own test finds its carriers bound to the defect, and not spread through the cell or along a core. A carrier that only a hybrid's own relaxation would trap is missed.", "search": "At the core the learned potential PET-MAD made 64 relaxations, from unlike sites and from random leaps. At each charge of the main search another learned potential relaxed 44 starts. DFT relaxed 30 structures: the lowest of those and some sites picked for their strain or bonding, and at other charges its own lowest and some with a bond opened, and some for their likeness to the crystal's best. The perfect crystal was searched likewise, with 7 in DFT.", "known_errors": "This kind of calculation missed its small check against measurements. In Si, r²SCAN binds neutral O 44% and neutral B 90% more strongly than measured, and neutral Au 53% more weakly, though measurements average over sites. A weaker check of sites, mostly against images of nitride alloys, passed with 9 of 10: in eight cases in GaN, AlN and diamond (four from one experiment) r²SCAN puts the solute on the observed side of the core, as its size alone would, and in GaN it picks the dislocation that gathers more Al, but not the one that gathers more Mg. Binding energies in other hosts, and the charge levels, are unchecked. In 15 repeats, a cell with 1.8 times the atoms changed r²SCAN's binding by 0.025 eV (3%) on average, and by up to 0.08 eV (20%) for a charged dopant in GaAs. In 5, a longer line changed it by 0.016 eV (1%) on average. In 29 random cases, two searches from different seeds, one twice as wide and neither with exchanges of atoms, gave main values within 0.05 eV in 25. For a vacancy and an interstitial in SiC they differed by 0.6 and 0.7 eV (19 and 66%). In 6 cases the energy at some charge differed by over 0.1 eV, so the other charges and the levels are less sure. On 67 bindings in 14 semiconductors, r²SCAN in VASP differed by 0.024 eV (2%) on average, and at most by 0.18 eV (43%), for Cu in InP. That leaves out five in which VASP ended in another spin state, and those in which it gave no value. In 58 tests of r²SCAN, PBEsol and RPBE on small cells, these settings gave forces within 0.5% of those at 600 eV with the default cores.", "charge": {"at_the_core": 0, "in_the_perfect_crystal": -2}, "binding_energy_eV": {"r²SCAN": 1.11, "HSE06": 1.37, "dielectric-dependent r²SCAN hybrid": 1.14}, "agreement": "All find attraction. They span 0.26 eV, or 22% of their mean size.", "by_charge": {"+3": {"r²SCAN at the core": "3 P at 2.23–2.27 Å, 1.0 μB, but not stable while the clean core is neutral, so the core itself may hold these carriers", "r²SCAN in the perfect crystal": "not calculated"}, "+2": {"r²SCAN at the core": "3 P at 2.24–2.30 Å, 0.0 μB", "r²SCAN in the perfect crystal": "leaves holes in a band"}, "+1": {"r²SCAN at the core": "3 P at 2.25–2.29 Å, 1.0 μB", "r²SCAN in the perfect crystal": "4 P at 2.32–2.33 Å, 3.0 μB", "binding_eV": {"r²SCAN": 2.26, "HSE06": 2.98}}, "0": {"r²SCAN at the core": "3 P at 2.22–2.24 Å, 0.0 μB", "r²SCAN in the perfect crystal": "4 P at 2.31–2.34 Å, 2.0 μB", "binding_eV": {"r²SCAN": 1.72, "HSE06": 2.24}}, "−1": {"r²SCAN at the core": "4 P at 2.33–2.41 Å, 1.0 μB, and metastable, as freeing carriers to a band gains 0.78 eV", "r²SCAN in the perfect crystal": "4 P at 2.33 Å, 1.0 μB"}, "−2": {"r²SCAN at the core": "4 P at 2.34–2.39 Å, 0.0 μB, and metastable, as freeing carriers to a band gains 0.74 eV", "r²SCAN in the perfect crystal": "4 P at 2.31 Å, 0.0 μB"}}, "charge_levels": {"about": "Transitions between the charges that count, in eV above the perfect crystal's valence edge, so with no shallow, hydrogen-like ones. HSE06 has only the charges that r²SCAN makes stable, or nearly so, in or near its gap, at the core or in the crystal. The core's are given only within the window in which the clean core stays neutral, as judged by the clean array's bands and by opening a bond to trap two carriers.", "r²SCAN": {"crystal's_gap": 1.03, "in_the_perfect_crystal": {"0/−1": 0.2, "−1/−2": 0.51}, "window": [0.54, 1.03], "at_the_core": {"+2/0": 0.61}, "binding_eV_with_the_Fermi_level_at_the_window's_ends": [1.48, 0.37]}, "HSE06": {"crystal's_gap": 1.36, "in_the_perfect_crystal": {"0/−1": 0.21, "−1/−2": 0.65}, "window": [0.82, 1.35], "at_the_core": {"+2/0": 0.85}, "binding_eV_with_the_Fermi_level_at_the_window's_ends": [1.53, 0.4]}}, "by_place": {"about": "r²SCAN's binding at each unlike place that it relaxed, with the charge 0 there and in the perfect crystal. It leaves out 1 where the defect didn't hold that charge or the other dislocation changed, which may be lower.", "columns": ["x from the core's middle (Å)", "y", "the clean site's volume (% over the crystal's)", "nearest atoms", "binding (eV)"], "rows": [[3.4, 1.1, 8.8, "3 P at 2.22–2.24 Å, with 0 μB, for 2 in the crystal", 1.72], [-4.0, 1.1, 7.6, "3 P at 2.23–2.24 Å, with 0 μB, for 2 in the crystal", 1.69], [-0.4, 1.1, 4.5, "3 P at 2.25–2.29 Å, with 0 μB, for 2 in the crystal", 1.54], [-1.4, 4.3, -4.2, "4 P at 2.29–2.30 Å, with 0 μB, for 2 in the crystal", 1.01], [-0.4, -2.5, 6.3, "4 P at 2.34–2.37 Å, with 0 μB, for 2 in the crystal", 0.79]]}, "structures_in_r²SCAN": {"about": "Of the main states. Atoms are given in Å from the guest, with z along the line, and at the core y normal to {111}. The crystal's nearest neighbours are 2.56 Å apart. A Löwdin charge depends on its basis, and suits only a comparison of the two places.", "clean_core": {"period_ang": 8.35, "in_8.35_ang_of_line": {"rings_of_3_4_5_or_7_atoms": {"5": 4, "7": 8}, "atoms_without_their_four_usual_neighbours": {"In bonded to 1 In and 3 P": 4}}, "shortest_and_longest_bonds_ang": {"In–P": [2.5, 2.69], "In–In": [2.79, 2.79]}, "least_and_greatest_bond_angle_deg": [94, 139]}, "at_the_core": {"ang_from_the_core's_middle": 3.6, "side": "the extra half-plane's (compressed)", "clean_site's_Voronoi_volume_percent_over_the_crystal's": 8.8, "clean_site's_neighbours": {"In": 1, "P": 3}, "electron's_potential_energy_at_the_clean_site_over_the_far_atoms'_eV": 0.67, "nearest_atoms": "3 P at 2.22–2.24 Å", "ang_off_its_site": 0.63, "host_atoms_that_moved_over_0.3_bonds": 0, "Lowdin_charge_e": 0.7, "moment_added_to_the_cell_muB": 0.0, "atoms": ["Cu 0.00 0.00 0.00", "P 0.48 -1.05 1.90", "P -0.22 2.21 -0.06", "P 0.49 -1.04 -1.93", "In 2.93 -0.30 2.01", "In 2.94 -0.30 -2.11", "In 2.12 3.14 -0.06", "In -3.42 -0.06 1.81", "In -1.28 3.21 1.99", "In -1.28 3.13 -2.14", "In 0.12 -3.58 2.00", "In 0.14 -3.56 -2.09", "In -0.36 -0.27 4.14", "In -0.37 -0.31 -4.18", "P 4.17 -1.15 -0.05", "P -4.31 -1.08 -0.30", "P 3.32 2.26 2.02", "P 3.32 2.25 -2.13"]}, "in_the_perfect_crystal": {"nearest_atoms": "4 P at 2.31 Å", "ang_off_its_site": 0.0, "host_atoms_that_moved_over_0.3_bonds": 0, "Lowdin_charge_e": 0.76, "moment_added_to_the_cell_muB": 0.0, "charge_correction_eV": 0.22, "atoms": ["Cu 0.00 0.00 0.00", "P -2.18 -0.77 0.00", "P 1.09 -0.77 -1.89", "P 0.00 2.31 0.00", "P 1.09 -0.77 1.89", "In -2.39 -3.29 0.00", "In -3.54 -0.03 -2.00", "In -3.54 -0.03 2.00", "In -1.15 3.35 2.00", "In -1.15 3.35 -2.00", "In 1.20 -3.29 -2.07", "In 1.20 -3.29 2.07", "In 2.31 3.35 0.00", "In 3.50 -0.03 2.07", "In 3.50 -0.03 -2.07", "In 0.05 -0.03 -4.08", "In 0.05 -0.03 4.08"]}}, "run_times": ["r²SCAN relaxation of the host alone in the dipole's cell, with a search for lower electronic states, in our DFT code (576 atoms): 53 s on one H100.", "a search of a defect's sites and shapes, with the learned potential PET-MAD, 2 runs (576 atoms): 194 to 254 s each on 16 vCPUs (AMD EPYC).", "r²SCAN relaxation of the defect in the dipole's cell, with a search for lower electronic states, in our DFT code, 30 runs (576 atoms): 73 to 551 s each on one H100.", "relaxations with a learned potential, and not DFT, 11 runs (576 atoms): 4 to 12 s each on one shared H100.", "r²SCAN relaxation of the host after the guest has left, in the dipole's cell, with a search for lower electronic states, in our DFT code, 2 runs (576 atoms): 68 to 74 s each on one H100.", "HSE06 single point of the defect in the dipole's cell, with a search for lower electronic states, in our DFT code, 5 runs (576 atoms): 140 to 147 s each on one H100.", "HSE06 single point of the host alone in the dipole's cell, with a search for lower electronic states, in our DFT code (576 atoms): 114 s on one H100.", "r²SCAN relaxation of carriers that the clean core traps, in the dipole's cell, with a search for lower electronic states, in our DFT code (576 atoms): 54 s on one H100.", "HSE06 single point of carriers that the clean core traps, in the dipole's cell, with a search for lower electronic states, in our DFT code (576 atoms): 113 s on one H200.", "r²SCAN relaxation of carriers that the clean core traps, in the dipole's cell, with a search for lower electronic states, in our DFT code (576 atoms): 85 s on one H200.", "dielectric-dependent r²SCAN hybrid single point of the defect in the dipole's cell, with a search for lower electronic states, in our DFT code (576 atoms): 170 s on one H100.", "dielectric-dependent r²SCAN hybrid single point of the host alone in the dipole's cell, with a search for lower electronic states, in our DFT code (576 atoms): 139 s on one H200.", "r²SCAN relaxation of the host alone in the perfect supercell, with a search for lower electronic states, in our DFT code (576 atoms): 46 s on one H100.", "r²SCAN relaxation of the defect in the perfect supercell, with a search for lower electronic states, in our DFT code, 7 runs (576 atoms): 73 to 548 s each on one H100.", "HSE06 single point of the defect in the perfect supercell, with a search for lower electronic states, in our DFT code, 4 runs (576 atoms): 151 to 304 s each on one H100.", "HSE06 single point of the host alone in the perfect supercell, with a search for lower electronic states, in our DFT code (576 atoms): 111 s on one H200.", "dielectric-dependent r²SCAN hybrid single point of the defect in the perfect supercell, with a search for lower electronic states, in our DFT code (576 atoms): 174 s on one H100.", "dielectric-dependent r²SCAN hybrid single point of the host alone in the perfect supercell, with a search for lower electronic states, in our DFT code (576 atoms): 148 s on one H200."]}